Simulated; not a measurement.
{"formula": "AlSb", "crystal": "AlSb", "space_group": "F-43m", "property": "how much a point defect lowers the lattice thermal conductivity", "of": {"defect": "Hf on Al's site", "site": "4a (0, 0, 0)", "charge": 1, "unpaired_electrons": 0, "guest's_distance_from_that_site_in_r²SCAN_Å": 0.0, "masses_amu": {"Hf": 178.5, "Al": 27.0}, "1e20_per_cm3_as_percent_of_the_atoms": 0.3}, "series": ["Defects on Al's site in AlSb, at a charge of +1, as scatterers of heat", "Hf on Al's site in AlSb, at each charge, as a scatterer of heat", "Hf on Al's site in different crystals, at a charge of +1, as a scatterer of heat"], "method": {"programs": "VASP 6.6.1 for the forces, phono3py 4.13 for three-phonon scattering and the Boltzmann equation, FourPhonon 1.3 for four-phonon scattering, and our own scripts for the sum over the three lowest branches, isotope scattering (by Tamura's formula), relaxations, force constants and T-matrix", "steps": ["The defect's spin and starting structure were taken from a separate search of ours in VASP, among several structures. By that search's energies in r²SCAN+rVV10, set against HSE06's band edges, this is its stable charge for Fermi levels from 0 to 1.11 eV above the valence-band top, in a gap of 1.76 eV.", "It was relaxed in r²SCAN in supercells of 64 and 216 sites, and from r²SCAN's structure in HSE06 and in PBEsol in 64, each at that method's own lattice constants, in a uniform background charge. Since one k-point can distort a defect in the small supercell, r²SCAN relaxed it there with 4 symmetric ones, and the force that one alone then leaves was taken out of the other two methods' relaxations. Its distances and stretching constants are given for the large supercell in r²SCAN, and for the small one in the other two.", "In each of those, force constants were calculated for the guest and its first neighbours, and for any far-moved or spin-bearing atoms and their neighbours, by moves of ±0.02 Å, with symmetry used for equivalent atoms. In r²SCAN's small supercell that was done for the nearest 17 atoms, out to about the second neighbours, and every method takes the outer ones' part from there. HSE06 and PBEsol take the change from the small supercell to the large one from r²SCAN. Further out, to about 12 Å, the change in the force constants comes from the defect's strain and the pure crystal's third-order constants.", "Each phonon's rate of scattering is the T-matrix's, which holds to all orders for one defect in an endless crystal (after Mingo and others, 2010). It's averaged over the defect's orientations, multiplied by the concentration, and added to the phonon's other rates. A rate that is given for a frequency is a weighted mean over the phonons within about 12% of it, each scaled to it as the fourth power (or within about 20% and as the square, for the pure crystal's). So near a sharp resonance it can be far from the rate at that very frequency. Mass and bonds interfere, so their separate parts don't add up to the whole. A resonance here is a frequency at which one scattering channel's phase shift rises through an odd multiple of π/2, where that channel scatters as strongly as it can. It may be sharp or very broad, and is counted only if the shift goes on by at least 0.1π before it falls back. The shifts are found with the crystal's spectrum smoothed over about 0.2% of its highest frequency, so a resonance that needs a sharper feature of that spectrum, such as a flat band's edge, isn't counted. In 200 tests on coarser grids of frequencies and wavevectors, 96% gave the same result within 3%. In the others the lowest resonance moved by up to 60%, or was found on only one grid.", "The pure crystal was relaxed in each method, at 0 K and with no thermal expansion. HSE06's was relaxed in r²SCAN with the hybrid's change in the forces and stress added, as found in a supercell of 64 atoms.", "Its harmonic force constants come from moving each atom by ±0.02 Å, in r²SCAN in a supercell of 216 atoms. HSE06's and PBEsol's are those, plus the method's own difference from r²SCAN in 64 atoms. Each supercell has one k-point, away from Γ, and a cutoff of 420 eV. The dipoles' long-range part has VASP's Born charges in PBEsol, and the electronic permittivity in r²SCAN from our DFT code. It's multiplied by 1.05 in HSE06 and 0.91 in PBEsol, as fitted to their distant force constants.", "Its third- and fourth-order constants were fitted to the forces in small, randomly shaken supercells, in r²SCAN and in PBEsol. HSE06 has no fit of its own. It takes r²SCAN's, with the third order multiplied by 1.04, the ratio of the two methods' cubic forces in one shaken supercell.", "The conductivity is the lattice's alone, with three-phonon, four-phonon and natural isotope scattering, and is a mean over directions unless one is named. Relaxation times were summed over a mesh of 29,791 wavevectors, except in the three lowest branches, which our own script summed over 6,000 distinct ones that crowd towards Γ. There the three- and four-phonon rates are interpolated, with the three-phonon ones near Γ calculated on meshes two and four times as fine. For longer waves than were calculated, both are taken to fall as the square of the frequency. What the full solution of the Boltzmann equation adds to the relaxation times' result was taken from a mesh of 9,261 wavevectors, and the tunnelling between branches was added."], "known_error": "This method missed our pass mark against measurements at 300 K. For 11 impurities that give few free carriers, r²SCAN's added thermal resistivity is typically off by a factor of 1.6, either way, where the mark was 1.5. The worst three are off by 2.5 to 3, and the conductivity itself typically by 22%. Of 21 pairs of their samples that differ clearly, 15 are in the right order. A twelfth impurity gave no result. It's much worse for dopants that give free carriers. For five in Si, 3C-SiC and GaN, the measured added resistivity is typically four times r²SCAN's, and can be far more, probably because the carriers' own scattering is left out. So these values aren't those of a crystal with that many free carriers. The change in the force constants is cut off beyond the nearest atoms, in every method alike. Against r²SCAN's own forces for a frozen sound wave, on ten dopants, that put the bonds' part of the scattering off by about 10% in the middle of the acoustic band, and by a typical factor of 1.5 (2.7 at worst) at the lowest frequencies tested, either way. Against published calculations of 12 defects, r²SCAN's added resistivity is within 40% for nine. For three shallow dopants it's about two to four times smaller than theirs, which we haven't explained."}, "results": {"r²SCAN": {"mean_conductivity_at_300_K_without_free_carriers_W_per_m_K": {"pure": 62.6, "1e17 per cm³": 62.2, "1e18 per cm³": 59.4, "1e19 per cm³": 45.0, "1e20 per cm³": 19.9, "1e21 per cm³": 6.13}, "defects_per_cm3_that_lower_it_by": {"a tenth": 2.2e+18, "half": 3.4e+19}, "with_1e20_defects_per_cm3": {"fall_at_300_K_percent": 68, "added_thermal_resistivity_at_300_K_m_K_per_kW": 34, "conductivity_at_300_K_with_part_of_the_scattering_W_per_m_K": {"the change of mass alone": 26.6, "the change of the bonds alone": 26.9}, "other_conductivities_W_per_m_K": {"at 200 K": {"pure": 104, "with_defects": 25.9}, "at 400 K": {"pure": 42.9, "with_defects": 16.3}, "at 600 K": {"pure": 25.1, "with_defects": 12.0}, "with boundaries that limit free paths to 20 nm, at 300 K": {"pure": 6.33, "with_defects": 4.23}, "with boundaries that limit free paths to 100 nm, at 300 K": {"pure": 17.9, "with_defects": 8.2}, "with boundaries that limit free paths to 1000 nm, at 300 K": {"pure": 42.6, "with_defects": 13.3}}, "below_which_half_of_the_heat_is_carried_by_relaxation_times_at_300_K": {"frequency_THz": {"pure": 1.9}, "free_path_nm": {"pure": 350}}, "mean_scattering_rates_of_phonons_at_300_K_per_ns": {"0.5 THz": {"by_the_defects": 0.25, "by_their_mass_alone": 0.12, "by_their_bonds_alone": 0.12, "in_the_pure_crystal": 1.5}, "1 THz": {"by_the_defects": 9.3, "by_their_mass_alone": 4.1, "by_their_bonds_alone": 2.8, "in_the_pure_crystal": 2.8}, "1.5 THz": {"by_the_defects": 160, "by_their_mass_alone": 96, "by_their_bonds_alone": 33, "in_the_pure_crystal": 8.6}, "2 THz": {"by_the_defects": 81, "by_their_mass_alone": 44, "by_their_bonds_alone": 67, "in_the_pure_crystal": 19}, "3 THz": {"by_the_defects": 52, "by_their_mass_alone": 26, "by_their_bonds_alone": 40, "in_the_pure_crystal": 14}}}, "lowest_resonance": {"frequency_THz": 1.4}, "the_guest's_neighbours": [{"to": "4 Sb", "distance_Å": 2.79, "stretching_constant_eV_per_Å2": 7.1}], "Al's_neighbours_in_the_pure_crystal": [{"to": "4 Sb", "distance_Å": 2.68, "stretching_constant_eV_per_Å2": 5.0}], "principal_stiffnesses_against_moving_that_atom_alone_eV_per_Å2": {"Hf": [11.2, 11.2, 11.2], "Al in the pure crystal": [8.2, 8.2, 8.2]}}, "PBEsol": {"mean_conductivity_at_300_K_without_free_carriers_W_per_m_K": {"pure": 40.7, "1e17 per cm³": 40.4, "1e18 per cm³": 38.1, "1e19 per cm³": 29.2, "1e20 per cm³": 15.0, "1e21 per cm³": 5.19}, "defects_per_cm3_that_lower_it_by": {"a tenth": 1.8e+18, "half": 4.2e+19}, "with_1e20_defects_per_cm3": {"fall_at_300_K_percent": 63, "added_thermal_resistivity_at_300_K_m_K_per_kW": 42, "conductivity_at_300_K_with_part_of_the_scattering_W_per_m_K": {"the change of mass alone": 20.4, "the change of the bonds alone": 18.8}, "other_conductivities_W_per_m_K": {"at 200 K": {"pure": 68.7, "with_defects": 20.2}, "at 400 K": {"pure": 28.0, "with_defects": 12.0}, "at 600 K": {"pure": 16.6, "with_defects": 8.65}, "with boundaries that limit free paths to 20 nm, at 300 K": {"pure": 5.02, "with_defects": 3.44}, "with boundaries that limit free paths to 100 nm, at 300 K": {"pure": 12.2, "with_defects": 6.18}, "with boundaries that limit free paths to 1000 nm, at 300 K": {"pure": 25.9, "with_defects": 9.76}}, "below_which_half_of_the_heat_is_carried_by_relaxation_times_at_300_K": {"frequency_THz": {"pure": 1.3}, "free_path_nm": {"pure": 400}}, "mean_scattering_rates_of_phonons_at_300_K_per_ns": {"0.5 THz": {"by_the_defects": 0.42, "by_their_mass_alone": 0.15, "by_their_bonds_alone": 0.25, "in_the_pure_crystal": 1.7}, "1 THz": {"by_the_defects": 27, "by_their_mass_alone": 7.1, "by_their_bonds_alone": 6.9, "in_the_pure_crystal": 3.1}, "1.5 THz": {"by_the_defects": 120, "by_their_mass_alone": 69, "by_their_bonds_alone": 97, "in_the_pure_crystal": 17}, "2 THz": {"by_the_defects": 69, "by_their_mass_alone": 25, "by_their_bonds_alone": 60, "in_the_pure_crystal": 35}, "3 THz": {"by_the_defects": 18, "by_their_mass_alone": 8.0, "by_their_bonds_alone": 14, "in_the_pure_crystal": 35}}}, "lowest_resonance": {"frequency_THz": 1.2}, "the_guest's_neighbours": [{"to": "4 Sb", "distance_Å": 2.77, "stretching_constant_eV_per_Å2": 7.1}], "Al's_neighbours_in_the_pure_crystal": [{"to": "4 Sb", "distance_Å": 2.67, "stretching_constant_eV_per_Å2": 5.0}], "principal_stiffnesses_against_moving_that_atom_alone_eV_per_Å2": {"Hf": [10.9, 10.9, 10.9], "Al in the pure crystal": [7.9, 7.9, 7.9]}}}, "structure": {"host": {"cell_in_Å": {"r²SCAN": {"a": 6.184}, "PBEsol": {"a": 6.169}}, "sites_in_r²SCAN": [["Al", "4a", 0.0, 0.0, 0.0], ["Sb", "4c", 0.25, 0.25, 0.25]], "starting_structure": "a measured one from the Crystallography Open Database"}, "the_guest's_place_in_r²SCAN_as_fractions_of_the_cell": [0.0, 0.0, 0.0], "nearby_atoms_in_r²SCAN_in_Å_from_the_guest_with_x_along_a_and_y_in_the_plane_of_a_and_b": [["Hf", 0.0, 0.0, 0.0], ["Sb", 1.61, 1.61, 1.61], ["Sb", -1.61, -1.61, 1.61], ["Sb", -1.61, 1.61, -1.61], ["Sb", 1.61, -1.61, -1.61], ["Al", 3.13, 3.13, -0.02], ["Al", -3.13, -3.13, -0.02], ["Al", -3.13, -0.02, -3.13], ["Al", 0.02, 3.13, -3.13], ["Al", 3.13, -0.02, 3.13], ["Al", 0.02, -3.13, 3.13], ["Al", 3.13, -3.13, 0.02], ["Al", -0.02, -3.13, -3.13], ["Al", 3.13, 0.02, -3.13], ["Al", -3.13, 3.13, 0.02], ["Al", -3.13, 0.02, 3.13], ["Al", -0.02, 3.13, 3.13]]}, "notes": {"on all the methods": ["These values are for this defect alone, spread at random, with no clusters or precipitates. The higher concentrations may be far more than the crystal can dissolve.", "A charged defect comes with free carriers or with other defects that balance its charge, and their own scattering is left out, as is any heat that carriers conduct. For a shallow dopant, the free carriers can scatter more than the dopant does.", "The charge's pull on the ions is included only within the supercell. In 16 tests in r²SCAN, carrying it on to 11 Å by Coulomb's law typically raised the added resistivity by about 10% (from −4 to +21%), so it's probably a little low here, unless other charges screen that pull. The rates at the lowest frequencies typically rose by half, and at most nearly threefold, while some others fell. In 56 more tests it moved the lowest resonance by over 10% in about a tenth, and at most by a factor of two.", "Spin–orbit coupling is left out.", "In r²SCAN, the added resistivity at 1e20 per cm³ changes by 1.1% without the finest mesh of wavevectors, by relaxation times, and by 2.5% if the second neighbours' own force constants come from the strain alone.", "The pure crystal's own force constants and scattering rates were calculated once beforehand, in 218 core-hours, which the runs below leave out.", "VASP prints its BRMIX warning once in a charged cell's first, rough run, since that starts from neutral atoms' density. That one is harmless."], "on r²SCAN": ["Left free, it lost some of the symmetry of r²SCAN's structure in the small supercell, but gained only 4 meV by that. The single k-point lacks that symmetry too and is the likely cause, so it was relaxed again with the symmetry held, and that is the structure used."], "on PBEsol": ["Left free, it lost some of the symmetry of r²SCAN's structure in the small supercell, but gained only 2 meV by that. The single k-point lacks that symmetry too and is the likely cause, so it was relaxed again with the symmetry held, and that is the structure used."]}, "run_times": ["r²SCAN relaxation in VASP, 9 runs (64 to 216 atoms): 453 to 1,812 s each on 32 vCPUs (AMD EPYC, Intel Xeon).", "r²SCAN relaxation in VASP (64 atoms): 71 s on 16 vCPUs (AMD EPYC).", "r²SCAN force constants in VASP (64 atoms): 1,897 s on 16 vCPUs (AMD EPYC).", "the change in the force constants, and the supercell's stability, 4 runs: 1 to 2 s each on 4 vCPUs (AMD EPYC, Intel Xeon).", "r²SCAN force constants in VASP, 2 runs (216 atoms): 1,719 to 2,394 s each on 32 vCPUs (AMD EPYC).", "the T-matrix, and the Boltzmann equation in phono3py, 3 runs: 283 to 444 s each on 16 vCPUs (AMD EPYC, Intel Xeon).", "the scattering's phase shifts, for any resonances, 3 runs: 79 to 86 s each on 16 vCPUs (AMD EPYC).", "HSE06 relaxation in VASP (64 atoms): 592 s on 16 vCPUs (AMD EPYC).", "HSE06 force constants in VASP (64 atoms): 1,520 s on 16 vCPUs (AMD EPYC).", "PBEsol relaxation in VASP, 2 runs (64 atoms): 62 to 238 s each on 16 vCPUs (AMD EPYC, Intel Xeon).", "PBEsol force constants in VASP (64 atoms): 223 s on 16 vCPUs (AMD EPYC)."]}